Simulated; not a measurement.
{"conductor": "TiAl (L10)", "space_group": "P4/mmm (123)", "shape": "a free-standing wire along [110]", "atoms_in_the_bare_cut's_repeat": "Al3Ti2", "nominal_diameter_nm_at_r²SCAN's_lattice": 0.6, "series": ["The wires of TiAl (L10) along [110]"], "about": "The ballistic conductance counts the channels that are open along the current, with the atoms at rest. It's the most that this perfect periodic structure could pass, with ideal contacts, and isn't a resistivity: a real line conducts far less once it's longer than a mean free path, and roughness can scatter its surface's states most.", "method": "Plane-wave PAW DFT in VASP, in r²SCAN, PBEsol and RPBE, at 450 eV, with the datasets Al and Ti_pv, about 11 Å of vacuum and no dipole correction. The structure is r²SCAN's, and in PBEsol and RPBE it's scaled evenly to that method's own bulk volume, without being relaxed again. The self-consistent run, which gives the work function, has a Gaussian smearing of 0.06 eV, and k-points that span 150 Å or more. In its fixed potential we took the bands and their slopes at 99 k-points in r²SCAN, on a mesh that is 5 times as fine near the Fermi level. Our own script then continued each level linearly across its cell of that mesh, found the chemical potential at 300 K, and averaged the number of open channels over the electrons' energies. The bulk's values are calculated likewise, along the same direction. The nominal diameter and cross-section are those of a cylinder that holds the conductor's atoms at the bulk's mean volume for an atom. The excess energy is at 0 K, over as much of the bulk crystal as its atoms make, with the rest as Al metal. That is a lower bound, as the conductor may form a richer compound before it can stand beside that element. 1 fΩ m² is 10⁻¹⁵ Ω m², and one quantum is 77.5 µS.", "structure_found_by": "Of the round cuts of about this diameter through the crystal, we took the one that breaks the fewest bonds for its girth and keeps near the formula, by a count of bonds and not by DFT. It keeps r²SCAN's bulk lattice along its axis, in the shortest repeat. PBEsol relaxed all its atoms, both as cut and from a shaken start with no symmetry. The shaken one ended no lower, to within 4 meV, so r²SCAN then relaxed the other. Longer repeats and other packings weren't searched, so it needn't be the lowest form, and a real wire might reconstruct or break up. r²SCAN's relaxation has 0.1 eV of smearing, and k-points that span 80 Å or more. With those it also tried a start with parallel moments and one with mixed signs. The cell is 0.125 eV lower with moments, so it was relaxed again with them. r²SCAN's final run at that structure had a largest moment of 1.05 μB and a conductance along [110] of 0.558 per fΩ m². It started from the relaxation's moments on the atoms, which needn't restart the relaxation's state. Another start ended 42 meV lower, with a largest moment of 1.17 μB and a conductance along [110] of 0.803 per fΩ m². We then relaxed it once more, from that other start, with the final run's settings, and with each stage taking the last one's density. It then lay 58 meV below the first of those two states. The results are all at this last structure, where the other methods start from its moments, and take a start from larger ones only if it ends over 3 meV lower. Another magnetic order may be lower still.", "tests": "Our sums gave free electrons' exact conductance within 1% in one, two and three dimensions, but they can miscount at a node or a small gap, usually upwards, unless the mesh there is very fine. Several metals' bulk conductances are within about 1% of those that a second code, our DFT code, gave by another method, and CoSi's and CuAl2's within 3%. A finer mesh moved most tested bulks' by at most about 1%. In six wires, of Cu, Ru, Mo, NiAl, CoSi and NbAs, a cutoff of 600 eV, 5 Å more vacuum or denser k-points in the self-consistent run moved r²SCAN's conductance by at most 1.3%, its excess energy by 0.2% and its work function by 0.09 eV (2%). Two other settings matter more. ", "lab_check": "The conductance hasn't been checked against measurements. The work functions missed our check, on 24 clean faces of ten elements, in films of 1.5 nm or more, against Derry, Kern and Worth's recommended values (as arXiv:1902.07811 quotes them). On average r²SCAN's were 0.28 eV (5.9%) off, PBEsol's 0.20 eV (4.2%) and RPBE's 0.41 eV (8.7%), mostly too low, where our mark was 5%. Their changes between faces were 38 to 43% off, against a mark of 35%, though about 89% had the right sign.", "doubts": ["Its planes and directions are indexed in the four-atom, face-centred cell.", "Some of these results are doubtful; see the notes after them."], "results": {"r²SCAN": {"ballistic_conductance_along": {"[110]": {"in_quanta_of_2e2_over_h": 2.56, "per_area_of_the_cross_section_per_fOhm_m2": 0.696, "the_bulk's_per_fOhm_m2": 0.841, "over_the_bulk's": 0.827, "quanta_with_the_chemical_potential_shifted_by_eV": {"-0.2": 1.69, "-0.1": 2.44, "+0.1": 3.1, "+0.2": 3.19}, "percent_in_the_up_spin": 58, "conductivity_over_the_bulk's_if_all_states_had_one_lifetime": 0.718}}, "density_of_states_at_the_chemical_potential_per_eV_and_atom_of_the_conductor": 0.68, "the_bulk's_density_of_states": 0.778, "work_function_eV": 4.2, "excess_energy_eV_per_atom": 1.259, "excess_energy_per_nominal_surface_J_m2": 1.89, "moments_in_the_atoms'_spheres_muB": {"least": -0.02, "most": 1.22, "sum": 2.22}}, "PBEsol": {"lengths_scaled_by": 0.9942, "ballistic_conductance_along": {"[110]": {"in_quanta_of_2e2_over_h": 3.53, "per_area_of_the_cross_section_per_fOhm_m2": 0.97, "the_bulk's_per_fOhm_m2": 0.887, "over_the_bulk's": 1.09, "quanta_with_the_chemical_potential_shifted_by_eV": {"-0.2": 3.63, "-0.1": 3.71, "+0.1": 3.75, "+0.2": 3.83}, "percent_in_the_up_spin": 50, "conductivity_over_the_bulk's_if_all_states_had_one_lifetime": 1.05}}, "density_of_states_at_the_chemical_potential_per_eV_and_atom_of_the_conductor": 0.9, "the_bulk's_density_of_states": 0.891, "work_function_eV": 4.14, "excess_energy_eV_per_atom": 1.315, "excess_energy_per_nominal_surface_J_m2": 2.0, "moments_in_the_atoms'_spheres_muB": {"least": -0.01, "most": 0.57, "sum": 0.79}}, "RPBE": {"lengths_scaled_by": 1.0112, "ballistic_conductance_along": {"[110]": {"in_quanta_of_2e2_over_h": 3.01, "per_area_of_the_cross_section_per_fOhm_m2": 0.8, "the_bulk's_per_fOhm_m2": 0.842, "over_the_bulk's": 0.949, "quanta_with_the_chemical_potential_shifted_by_eV": {"-0.2": 2.24, "-0.1": 2.73, "+0.1": 3.06, "+0.2": 2.94}, "percent_in_the_up_spin": 29, "conductivity_over_the_bulk's_if_all_states_had_one_lifetime": 0.854}}, "density_of_states_at_the_chemical_potential_per_eV_and_atom_of_the_conductor": 0.874, "the_bulk's_density_of_states": 0.905, "work_function_eV": 4.1, "excess_energy_eV_per_atom": 1.125, "excess_energy_per_nominal_surface_J_m2": 1.65, "moments_in_the_atoms'_spheres_muB": {"least": -0.02, "most": 0.96, "sum": 1.7}}}, "agreement_on_the_conductance_per_area": {"[110]": {"range_across_methods_as_percent_of_their_mean": 33, "it_is": "above the bulk's in some methods, and below it in others"}}, "inside_the_wire": {"about": "In r²SCAN. The shares of the conductance along [110] weigh each state by its projections on the atoms' spheres, which favour d orbitals.", "a_bond_joins_atoms_of_the_ideal_cut_within_A": 3.37, "percent_of_the_bulk's_bonds_lost": 43, "mean_change_in_a_bond's_length_percent": -2.0, "widest_distance_across_between_nuclei_A": 4.8, "percent_of_atoms_that_lost_a_bond": 100, "percent_of_the_conductance_on_those": 100}, "structure_in_r²SCAN": {"repeat_A": [[2.8119, 0.0, 0.0]], "currents'_directions": {"[110]": [1.0, 0.0, 0.0]}, "atoms_A": [["Al", 0.0, 3.567, 5.598], ["Ti", 1.406, 4.949, 7.556], ["Ti", 1.406, 2.321, 7.611], ["Al", 0.0, 6.357, 5.613], ["Al", 0.0, 3.556, 9.563]], "their_moments_muB": [-0.02, 1.05, 1.22, -0.01, -0.02]}, "notes_on_the_results": {"doubts": ["In PBEsol the structure from r²SCAN's first relaxation is over 10 meV lower than this one, and has a conductance that differs by over a tenth. So any agreement between the methods rests on this structure.", "It has moments in r²SCAN, unlike the bulk in these runs. r²SCAN tends to overestimate a metal's moments, so they may be too large or spurious.", "The methods differ by over half on the largest moment, which is part of their spread.", "In r²SCAN two starts ended in different states of the spins, and this is the lowest that we found."]}, "run_times": ["r²SCAN relaxation of a bulk crystal, in VASP, 3 runs (1 to 2 atoms): 12 to 28 s each on 16 vCPUs (AMD EPYC).", "r²SCAN bands of a bulk crystal, in VASP (2 atoms): 629 s on 16 vCPUs (Intel Xeon).", "PBEsol relaxation of a bulk crystal, in VASP, 4 runs (1 to 2 atoms): 6 to 22 s each on 16 vCPUs (AMD EPYC).", "PBEsol bands of a bulk crystal, in VASP (2 atoms): 284 s on 16 vCPUs (AMD EPYC).", "RPBE relaxation of a bulk crystal, in VASP, 4 runs (1 to 2 atoms): 6 to 23 s each on 16 vCPUs (AMD EPYC).", "RPBE bands of a bulk crystal, in VASP (2 atoms): 62 s on 16 vCPUs (AMD EPYC).", "PBEsol relaxation of a wire, in VASP, 2 runs (5 atoms): 42 to 51 s each on 16 vCPUs (AMD EPYC, Intel Xeon).", "r²SCAN relaxation of a wire, in VASP, 2 runs (5 atoms): 123 to 194 s each on 16 vCPUs (AMD EPYC, Intel Xeon).", "r²SCAN single point of a wire, in VASP, 5 runs (5 atoms): 364 to 796 s each on 16 vCPUs (AMD EPYC, Intel Xeon).", "r²SCAN relaxation of a wire, in VASP, which ended unfinished (5 atoms): 1,271 s on 16 vCPUs (AMD EPYC).", "r²SCAN bands of a wire, in VASP, 2 runs (5 atoms): 975 to 1,780 s each on 16 vCPUs (AMD EPYC).", "r²SCAN single point of a bulk crystal, in VASP, 2 runs (1 to 2 atoms): 20 to 236 s each on 16 vCPUs (AMD EPYC, Intel Xeon).", "PBEsol bands of a wire, in VASP, 2 runs (5 atoms): 324 to 560 s each on 16 vCPUs (AMD EPYC, Intel Xeon).", "PBEsol single point of a wire, in VASP, 2 runs (5 atoms): 113 to 312 s each on 16 vCPUs (AMD EPYC).", "PBEsol single point of a bulk crystal, in VASP, 2 runs (1 to 2 atoms): 5 to 119 s each on 16 vCPUs (AMD EPYC).", "RPBE bands of a wire, in VASP, 2 runs (5 atoms): 441 to 548 s each on 16 vCPUs (AMD EPYC).", "RPBE single point of a wire, in VASP, 2 runs (5 atoms): 89 to 195 s each on 16 vCPUs (AMD EPYC).", "RPBE single point of a bulk crystal, in VASP, 2 runs (1 to 2 atoms): 37 to 89 s each on 16 vCPUs (AMD EPYC, Intel Xeon).", "r²SCAN relaxation and then bands of a wire, in VASP (5 atoms): 3,396 s on 16 vCPUs (AMD EPYC)."]}